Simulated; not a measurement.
{"formula": "K2SnCl4", "space_group": "Cmmm", "property": "orbital make-up of the electronic states", "method": {"name": "r²SCAN+rVV10, with Löwdin's projections of the states", "program": "our DFT code", "known_error": "In our tests on 61 crystals, our DFT code and VASP agreed within 0.05 eV on a centre and 1 point on a share nine times in ten, but another choice of orbitals often changes a share by 10 to 60% of itself, and typically moves a centre by 0.1 eV, or by 0.3 for an early metal's d and 0.7 for a metal's p."}, "notes": ["Our DFT code projects the states on free atoms' orbitals, made orthogonal by Löwdin's method, and our own script averages over energy, so counts and shares are approximate.", "A shell's centre is the mean energy of the middle 80% of its filled states, over all its element's atoms, and its marks are the means around their 10% and 90% points. Its count includes its share of the bonds, so a formally empty shell has one too.", "Energies are from the valence-band top, and states are counted down to −17 eV. A shell may have gaps between its marks, so its centre is a mean and needn't be a level. Weight in a distant band can pull a mark far out, and the centre too.", "The shares of the highest filled and the lowest empty state are means over any states that are degenerate with them. Those within 0.3 eV can differ, since a flatter band nearby can outweigh that state.", "The rest of the states lies in shells that aren't named, such as most elements' outer s, or in no orbital, as between the atoms. Most metals' empty p shells aren't projected on, so their neighbours' counts and shares take in part of that weight.", "These states are calculated without spin–orbit coupling, which would split Sn 5p.", "The remaining notes are on the crystal's structure and ground state.", "The crystal lies 48 meV per atom above another structure of this formula, one built by analogy with a form of K₂SrCl₄, in space group Cc.", "The gap of a halide in r²SCAN+rVV10 is typically 25 to 35% too narrow, by our tests."], "values": {"filled_shells": {"K 3p": {"electrons_per_atom": 6.0, "centre_eV": -12.52, "lower_mark_eV": -12.6, "upper_mark_eV": -12.4}, "Sn 5s": {"electrons_per_atom": 1.9, "centre_eV": -4.5, "lower_mark_eV": -6.9, "upper_mark_eV": -0.1}, "Sn 5p": {"electrons_per_atom": 1.3, "centre_eV": null, "lower_mark_eV": null, "upper_mark_eV": -2.9}, "Cl 3p": {"electrons_per_atom": 5.6, "centre_eV": -2.41, "lower_mark_eV": -3.5, "upper_mark_eV": -1.6}}, "shares_within_0.3_eV_of_the_valence_band_top_percent": {"Cl 3p": 66, "Sn 5s": 32, "the rest": 2}, "shares_within_0.3_eV_of_the_conduction_band_bottom_percent": {"Sn 5p": 78, "Cl 3p": 9, "the rest": 13}, "shares_of_the_highest_filled_state_percent": {"Cl 3p": 66, "Sn 5s": 33, "the rest": 1}, "shares_of_the_lowest_empty_state_percent": {"Sn 5p": 76, "Cl 3p": 8, "the rest": 16}}, "structure": {"cell": {"a": 8.923, "b": 12.428, "c": 4.285}, "sites": [["K", "4e", 0.25, 0.25, 0], ["Sn", "2c", 0.5, 0, 0.5], ["Cl", "4g", 0.2855, 0, 0], ["Cl", "4j", 0, 0.2723, 0.5]], "relaxed_in": "r²SCAN+rVV10", "starting_structure": "a calculated one from the Alexandria database"}, "ground_state": {"method": "r²SCAN+rVV10", "program": "our DFT code", "energy_above_hull_meV_per_atom": 48, "magnetic_order": "none"}, "notes_on_the_results": {"notes": ["Part of Sn 5p lies far down, among the s bands, which pull its lower mark down to −14.7 eV, and can pull its centre too, which comes out at −4.70 eV, so neither is given as a value.", "The highest energy at which K 3p holds most of the states is −12.31 eV, and the next band begins 5.90 eV above that."]}, "run_times": {"this_property": ["Our DFT code, r²SCAN+rVV10 single point with density of states (7 atoms, 96 k-points, 832-point k-mesh for the density of states): 16 s on 16 vCPUs (Intel Xeon)."]}}